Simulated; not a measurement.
{"formula": "Pt2AuS4", "space_group": "P2/m", "property": "Mössbauer parameters", "of": {"nucleus": "197Au"}, "method": {"name": "r²SCAN", "program": "dft", "known_error": "Those of linear gold(I) were 11 to 38% too small, and those of square-planar gold(III) up to 1.9 mm/s off, most of all where the measured one is near zero."}, "notes": ["Spin–orbit coupling is left out, which can move the gradients at and beside Pt and Au. In our tests it moved some heavy elements' by next to nothing, and Bi's in Bi₂Se₃ by over half."], "caution": "The crystal's structure or ground state is in some doubt; see the notes after the results.", "values": {"sites": {"Au": {"isomer_shift_mm_per_s": null, "quadrupole_splitting_mm_per_s": -2.78, "Vzz_1e21_V_per_m2": -23.8, "asymmetry": 0.8, "Vzz_axis": "along c (towards a neighbouring S)"}}}, "structure": {"cell": {"a": 6.315, "b": 7.103, "c": 6.705, "beta": 116.1}, "sites": [["Pt", "1a", 0, 0, 0], ["Pt", "1g", 0.5, 0, 0.5], ["Pt", "2j", 0.5, 0.2466, 0], ["Au", "2n", 0.238, 0.5, 0.4244], ["S", "2m", 0.2328, 0, 0.7939], ["S", "2n", 0.2519, 0.5, 0.7857], ["S", "4o", 0.2946, 0.221, 0.2262]], "relaxed_in": "r²SCAN", "starting_structure": "a guess, made by putting other elements into another crystal's structure, and relaxing or resizing it with learned potentials"}, "ground_state": {"method": "r²SCAN", "program": "dft", "energy_above_hull_meV_per_atom": 58, "magnetic_order": "none"}, "notes_on_the_results": {"notes": ["The parameters are for atoms at rest. Velocities are for the γ ray of 77.3 keV. The splitting has the sign of eQVzz, for the ground level's tabulated quadrupole moment Q of +547 mb (Stone, IAEA, INDC(NDS)-0833, 2021).", "At Au the isomer shift comes out as −1.10 mm/s.", "By Löwdin's projections in the DFT code, Au's d orbitals hold 9.69 electrons, and dxy + dx²−y² − (dxz + dyz)/2 − dz² is +0.05, with z along the axis of Vzz. These counts move charge from anions to cations, so they compare only between sites with like neighbours, and to about 0.03 electron. A positive imbalance makes Vzz more positive, but uneven p orbitals, which aren't counted, often outweigh it.", "The isomer shift is against a source in Pt, from the density at the nucleus by a straight line that is fitted to the measured shifts of 12 sites. It misses those by nearly a fifth of their range, so the shift isn't given as a value.", "The remaining notes are on the crystal's structure and ground state.", "In r²SCAN, a gap as narrow as this crystal's is often half the real one, or less."]}, "run_times": {"this_property": ["r²SCAN single point with electric field gradients (14 atoms, 144 k-points): 20 s on 4 vCPUs (Intel Xeon).", "r²SCAN single point (14 atoms, 144 k-points): 39 s on 4 vCPUs (AMD EPYC).", "Together these used 3.9 vCPU-minutes."]}}